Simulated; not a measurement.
{"formula": "Ti2NiB2", "space_group": "Cmmm", "property": "a calculation that gave no result", "of": {"calculation": "the spins' linear response", "settings": {"transition": "Néel", "functional": "r2SCAN"}}, "method": {"name": "the spins' linear response, for the crystal as relaxed in r²SCAN", "program": "dft"}, "caution": "The crystal's structure or ground state is in some doubt; see the notes after the results.", "structure": {"cell": {"a": 2.998, "b": 10.703, "c": 3.261}, "sites": [["Ti", "4i", 0, 0.1368, 0], ["Ni", "2c", 0.5, 0, 0.5], ["B", "4j", 0, 0.2941, 0.5]], "relaxed_in": "r²SCAN", "starting_structure": "a calculated one, made by putting other elements into a structure from the Materials Project or the Crystallography Open Database and relaxing it with the learned potential PET-OMat"}, "ground_state": {"method": "r²SCAN", "program": "dft", "energy_above_hull_meV_per_atom": 24, "magnetic_order": "antiferromagnetic", "kind_of_order_is_decided_in_this_method": false}, "notes_on_the_results": {"notes": ["The calculation in r²SCAN gave no ordering temperature. In this calculation the moments die, so there is nothing to couple.", "The remaining notes are on the crystal's structure and ground state.", "The magnetic order is undecided, since the lowest states are too close to rank with confidence. Only some starts reach its moments, and DFT often gives such a metal moments that the real one lacks, so this one's may not be real."]}, "run_times": {"this_calculation": ["r²SCAN single point (10 atoms, 144 k-points, spin-polarised, light settings): 20 s on 4 vCPUs (AMD EPYC)."]}}